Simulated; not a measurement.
{"formula": "PbAl2I2Br6", "space_group": "C2/m", "property": "refractive index and optical absorption", "method": {"name": "r²SCAN with spin–orbit coupling, by independent particles, with the shift that would give HSE06's gap without the coupling, and without excitons, local fields or phonons", "program": "dft", "known_error": "In our tests it missed 15 measured gaps of compounds of Tl, Pb or Bi by 0.4 eV on average, mostly too low, and eight refractive indices were 4% too high."}, "notes": ["Each transition is smeared by 0.1 eV, which limits how well an onset is placed.", "Local fields would lower the index and the absorption most for light polarised perpendicular to its chains.", "In our tests on five halides of Tl or Pb, HSE06's gap with the coupling was 0.4 to 1.0 eV narrower than the measured one.", "The remaining notes are on the crystal's structure and ground state.", "Without spin–orbit coupling, the gap in r²SCAN+rVV10 of a halide of Tl or Pb is typically about 10% too narrow.", "With spin–orbit coupling a gap in r²SCAN+rVV10 is usually too narrow, so it needn't be nearer the real one than the gap without."], "structure": {"cell": {"a": 13.614, "b": 8.809, "c": 6.641, "beta": 96.98}, "sites": [["Pb", "2a", 0, 0, 0], ["Al", "4i", 0.1957, 0, 0.6346], ["I", "4i", 0.3736, 0, 0.7815], ["Br", "4i", 0.1918, 0, 0.2822], ["Br", "8j", 0.1072, 0.209, 0.7326]], "relaxed_in": "r²SCAN+rVV10", "starting_structure": "a calculated one, made by putting other elements into a structure from the Materials Project or the Crystallography Open Database and relaxing it with the learned potential PET-OMat"}, "values": {"refractive_index_at_long_wavelengths": 1.94, "electronic_permittivity": 3.78, "refractive_index_at_589_nm": 2.02, "refractive_index_at_589_nm_by_polarisation": {"along b": 1.92, "at 11° from c": 2.03, "at 18° from a": 2.1}, "birefringence_at_long_wavelengths": 0.145, "birefringence_at_589_nm": 0.179, "abbe_number": 16, "onset_of_direct_absorption_at_1_per_μm_eV": 3.24, "onset_above_band_gap_eV": 0.09, "onset_of_direct_absorption_at_10_per_μm_eV": 3.98, "direct_absorption_at_589_nm_per_μm": 0, "efficiency_of_an_ideal_solar_cell_0.5_μm_thick_by_direct_absorption_percent": 2.6}, "ground_state": {"method": "r²SCAN+rVV10", "program": "dft", "energy_above_hull_meV_per_atom": 30, "magnetic_order": "none"}, "notes_on_the_results": {"notes": ["Every transition is moved up by 0.57 eV, which without the coupling would make the least direct gap 3.98 eV, as in HSE06. The coupling narrows r²SCAN's least direct gap by 0.81 eV, to 2.60 eV, which the shift makes 3.17 eV. It narrows r²SCAN's band gap by 0.81 eV, and the same change turns the 3.96 eV in HSE06 into 3.15 eV.", "Some polarisation reaches 1 per μm at 3.21 eV, and at 3.29 eV all of them do, a spread of 0.09 eV. The first polarisation lies at 33° from a and the last at 32° from c, 84° apart.", "Up to 10 eV, the mean ε₂, smoothed by 0.1 eV, has peaks of 0.94 at 3.5 eV, 3.4 at 6.1 eV and 5.3 at 9.1 eV.", "Sunlight (AM1.5G) offers 1.2 mA/cm² above the band gap of 3.15 eV, of which a film 500 nm thick on a mirror, with no reflection at its front, absorbs 1.0. With only the radiative loss of a perfect absorber with that gap, a film's efficiency would be 2.6%.", "Without the coupling, by the same functional and shift, absorption would reach 1 per μm at 4.09 eV, which is 0.13 eV above its band gap of 3.96 eV; the spread between polarisations would be 0.21 eV; the index at 589 nm would be 1.98; the Abbe number would be 21.2; a film's efficiency would be 0.0%."]}, "run_times": {"this_property": ["r²SCAN single point, 2 runs (11 atoms): 8 s (24 k-points) and 23 s (105 k-points) on 4 vCPUs (Intel Xeon).", "r²SCAN single point with band energies (11 atoms, 24 k-points, bands at 79 k-points): 19 s on 16 vCPUs (Intel Xeon).", "r²SCAN single point with band energies, 2 runs (11 atoms, 24 k-points): 18 s (bands at 22 k-points) and 19 s (bands at 15 k-points) on 4 vCPUs (Intel Xeon).", "HSE06 single point with band energies (11 atoms, 18 k-points, bands at 4 k-points): 15 s on 16 vCPUs (Intel Xeon).", "r²SCAN+SOC single point with band energies (11 atoms, 24 k-points, with a search for the band edges over many further k-points): 9 s on 16 vCPUs (Intel Xeon).", "r²SCAN+SOC single point with independent-particle optics (11 atoms, 36 k-points, 972-point k-mesh for the optics, 232 bands): 11 min on 16 vCPUs (Intel Xeon).", "r²SCAN single point with independent-particle optics (11 atoms, 36 k-points, 972-point k-mesh for the optics, 116 bands): 1.7 min on 16 vCPUs (Intel Xeon).", "r²SCAN single point with independent-particle optics (11 atoms, 50 k-points, 116 bands, k·p interpolation between the k-points): 1.7 min on 4 vCPUs (Intel Xeon).", "Together these used 3.7 vCPU-hours."]}}